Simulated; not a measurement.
{"formula": "ScAg2", "space_group": "I4/mmm", "property": "relaxed structure and ground state", "method": {"name": "optB88-vdW", "program": "VASP 6.6.1", "in_general": "The crystal is relaxed with density functional theory in VASP, a plane-wave PAW code, using optB88-vdW, a nonlocal van der Waals functional, with spin. DFT starts from a learned potential's guess (PET-MAD or PET-OMat) where that lies near the starting structure, and from the starting structure too where the guess goes far. A few collinear magnetic orders are tried wherever a moment survives, and the relaxation keeps the starting symmetry unless such an order lowers it. All this is at 0 K, for perfectly ordered crystals, without zero-point energy, spin–orbit coupling or a Hubbard U. VASP gives the energies, forces and stresses, and our own optimiser moves the atoms and the cell, with the stress corrected for the finite cutoff."}, "values": {"volume_Å3_per_atom": 18.75, "density_g_per_cm3": 7.7, "formation_energy_eV_per_atom": -0.347, "band_gap_eV": 0.0, "magnetic_order": "none"}, "structure": {"cell": {"a": 3.555, "c": 8.901}, "sites": [["Sc", "2a", 0, 0, 0], ["Ag", "4e", 0, 0, 0.3342]], "relaxed_in": "optB88-vdW", "starting_structure": "a calculated one from the Materials Project", "before_relaxation": {"space_group": "I4/mmm", "cell": {"a": 3.538, "c": 8.926}, "sites": [["Sc", "2a", 0, 0, 0], ["Ag", "4e", 0, 0, 0.3334]]}}, "notes_on_the_results": {"notes": ["Relaxed ScAg₂: space group I4/mmm, 3 atoms in the primitive cell, 18.75 Å³ per atom, 7.70 g/cm³", "Neighbours: Sc has 10 Ag (8 at 2.91 and 2 at 2.97 Å) and 4 Sc at 3.56 Å. Ag has 5 Sc (4 at 2.91 and 1 at 2.97 Å) and 5 Ag (4 at 2.93 and 1 at 2.95 Å).", "Formation energy: −0.347 eV per atom, from hcp Sc (space group P6_3/mmc) and fcc Ag (space group Fm-3m).", "Magnetism: no moments. No lower state came from starting with parallel spins.", "Band gap (optB88-vdW): none, so it is a metal. The density of states at the Fermi level, averaged over about 0.1 eV, is 0.42 per eV per atom."]}, "run_times": {"this_calculation": ["VASP, optB88-vdW single point, 3 runs (3 atoms, light settings): from 24 s (400 k-points) to 33 s (400 k-points, spin-polarised) on 16 vCPUs, summing to 85 s.", "The learned potential PET-OMat, finite-difference Hessian to precondition DFT's relaxation, 2 runs (3 atoms): 8 to 10 s each on 4 vCPUs (Intel Xeon).", "VASP, optB88-vdW relaxation, 2 runs (3 atoms): 92 s (400 k-points, 4 steps) and 2.4 min (1,944 k-points, 3 steps) on 16 vCPUs (Intel Xeon).", "VASP, optB88-vdW single point with band energies (3 atoms, 864 k-points, bands at 184 k-points): 50 s on 16 vCPUs (Intel Xeon).", "Together these used 1.7 vCPU-hours."]}}